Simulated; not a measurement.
{"formula": "LiMnCrF6", "space_group": "P-31c", "property": "effective masses", "method": {"name": "r²SCAN+U without spin–orbit coupling or phonons, as the bare bands' conductivity masses, averaged over each edge's carriers at 300 K", "program": "The DFT code and BoltzTraP2 26.3.1"}, "notes": ["A carrier's mass is the harmonic mean over directions.", "The distance to the next band is the least at one k-point, among the states within 0.1 eV of the edge.", "A density-of-states mass is that of one band with both spins which would hold as many carriers.", "The moments are held in their order, which a real crystal may have lost at 300 K. Another order, even of nearly the same energy, can halve or double a heavy mass.", "These masses can depend strongly on the U, and with the same U two codes differed by a quarter in one of our tests. Real carriers in such a crystal may hop as small polarons, which are left out.", "Coordinates of k are in the reciprocal axes of the conventional cell.", "The remaining notes are on the crystal's structure and ground state.", "In our tests on five chlorides and bromides, the gap in r²SCAN with a U was up to 1.5 eV too narrow. We have tested no fluoride, whose gap may be several eV too narrow.", "r²SCAN+U can choose the wrong magnetic order, or give one to a crystal that really has none."], "caution": "Some of these results are doubtful; see the notes after them.", "structure": {"cell": {"a": 5.264, "c": 8.667}, "sites": [["Li", "2b", 0, 0, 0], ["Mn", "2c", "1/3", "2/3", 0.25], ["Cr", "2d", "2/3", "1/3", 0.25], ["F", "12i", 0.0294, 0.3584, 0.6299]], "relaxed_in": "r²SCAN+U (U = 1.7 eV on Mn and 1 eV on Cr)", "starting_structure": "a calculated one from the Alexandria database"}, "values": {"electron_mass_mₑ": 21, "electron_masses_by_direction_mₑ": {"in the ab plane": 23, "along c": 19}, "electron_density_of_states_mass_mₑ": 21, "effective_density_of_conduction_states_at_300_K_per_cm3": 2.3e+21, "conduction_bottom_at": "near k = (0.46, 0.07, 0.27)", "distance_to_the_next_conduction_band_of_its_spin_eV": 0.0, "distance_to_the_conduction_bottom_of_the_other_spin_eV": 0.74, "hole_mass_mₑ": 39, "hole_masses_by_direction_mₑ": {"in the ab plane": 48, "along c": 28}, "hole_density_of_states_mass_mₑ": 21, "effective_density_of_valence_states_at_300_K_per_cm3": 2.5e+21, "valence_top_at": "near k = (0.65, −0.32, 0.28)", "distance_to_the_next_valence_band_of_its_spin_eV": 0.0, "distance_to_the_valence_top_of_the_other_spin_eV": 2.65}, "ground_state": {"method": "r²SCAN+U", "program": "dft", "energy_above_hull_meV_per_atom": 62, "magnetic_order": "ferromagnetic", "kind_of_order_is_decided_in_this_method": false}, "notes_on_the_results": {"notes": ["HSE06 puts the valence top at Γ, so the holes' masses may differ from these.", "The remaining notes are on the crystal's structure and ground state.", "The crystal lies 62 meV per atom above another structure of this formula, one built by analogy with a form of LiMnVF₆, in space group P321.", "The magnetic order is undecided, since the lowest states are too close to rank with confidence.", "The gap depends on the order: in r²SCAN+U and on the same k-points, another state, with opposed spins and no net moment, has a gap that is 0.07 eV wider."], "on_the_method": {"known_error": "We have no test on magnets or on bands as narrow as its electrons' and holes', whose masses depend strongly on the functional and the U, and whose real carriers often hop as small polarons."}}, "run_times": {"this_property": ["r²SCAN+U single point with band energies, 5 runs (18 atoms, 245 k-points, spin-polarised): from 8 s (bands at 40 k-points) to 27 s (bands at 320 k-points) on 16 vCPUs, summing to 91 s.", "BoltzTraP2, band interpolation and Boltzmann transport (18 atoms, 8 bands, 128 irreducible k-points): 7 s on 4 vCPUs (AMD EPYC).", "Together these used 25 vCPU-minutes."]}}